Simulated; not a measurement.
{"material": "amorphous SiO₂/largely crystalline HfO₂ with an oxide layer of 75% Nb and 25% Lu", "family": "dipole layers between amorphous silica and largely crystalline hafnia", "design": {"dopant": "Lu", "codopant": "Nb", "share": 75}, "added_cations_1e14_per_cm2": {"Lu": 1.81, "Nb": 5.44}, "method": "Learned potentials made this structure. NEP89 quenched the two films, and PET-MAD relaxed them, and then, with every mass set to 25 u, melted the middle of the stack at 5000 K, held it at 3200 K for 4.5 ps, cooled it to 1400 K in 9 ps and then to 100 K, and relaxed it. r²SCAN at 500 eV (PAW, Γ point, dipole correction) then relaxed it for up to 12 steps, towards 0.12 eV/Å. Atoms tagged 0 stayed where the potentials put them, and those tagged 2 moved as one body. The undoped stacks' and crystalline oxides' values were calculated beforehand in the DFT code, with the same PAW files. A threshold shift is the vacuum step of a blank, which is the same stack with a layer of HfO₂, less this stack's.", "check_against_measurements": "This method missed its check: for six elements, differences between mean shifts were 0.32 V off, where 0.25 was allowed and predicting no change gives 0.44. That supports a large change's direction, and not its size. The other quantities are unchecked. No measured shift was compared for Lu. No measured shift was compared for Nb.", "limits": "There is no silicon channel, gate metal or fixed charge, and the layer was put at the interface by hand. The potentials have no explicit long-range electrostatics. PET-MAD's energies favour large dipoles more than r²SCAN's do, so it probably exaggerates differences between layers. The slab's free faces can set its gap. The melt's height is fixed by an assumed volume for each oxide, which the added thickness mostly repeats.", "note": "This is one small glass. Its step scatters from glass to glass by 0.6 to 1.2 V, depending on the layer, so only the mean of many is a prediction. A state's shares are as the DFT code divides it among the atoms, and another division would give other shares.", "zero_of_the_shifts": "The blank only adds HfO₂ to HfO₂, which should shift nothing, yet its vacuum step lies 0.26 ± 0.05 V from that of the stack with no layer, for an unknown cause. So the zero of these shifts is unsure by about that much, and those from the blank were mostly more negative than the measured ones. This layer's mean shift is negative from the blank and positive from the stack with no layer, so the calculation doesn't show which way it moves a threshold.", "threshold_shift_of_all_cells_V": {"mean": -0.07, "standard_error": 0.066, "cells": 128, "mean_from_the_stack_with_no_layer": 0.194}, "r2SCAN": {"vacuum_step_hafnia_less_silica_eV": -1.766, "slab_gap_eV": 3.529, "highest_filled_state_shares": {"O": 0.95, "Si": 0.0, "Hf": 0.04, "Nb": 0.01, "Lu": 0.0}, "lowest_empty_state_shares": {"O": 0.33, "Si": 0.0, "Hf": 0.02, "Nb": 0.64, "Lu": 0.0}, "threshold_shift_V": 0.537, "largest_force_left_eV_per_angstrom": 0.093, "dopants": {"Lu": {"effective_coordination_number": 4.8, "oxygen_bond_angstrom": 2.205, "share_of_its_oxygens_on_Si": 0.5, "share_of_its_oxygens_on_Hf": 0.3}, "Nb": {"effective_coordination_number": 4.66, "oxygen_bond_angstrom": 1.926, "share_of_its_oxygens_on_Si": 0.14, "share_of_its_oxygens_on_Hf": 0.64}}, "Si_O_Si_bridges": 44, "oxygens_on_one_Si": 8, "O_O_bonds": 0}, "structure_from_the_learned_potentials": {"cell_angstrom": [10.5, 10.5, 30.0], "elements": "O Si O O Si Si O O O O O Si O Si O Si O O Si O O O O Si Si O Si O Si O Si O O O Si Si O O Si O O O Si O Si O Si Si Si O O O Si Si O O O Si O O O O O O O Si O O O O O O O O O Hf Hf O O O O O O O O Hf O O O O O O O Hf O O O O O O Hf Hf O O O O Hf O Hf Hf O O O Hf Hf O O O O Hf O O O Hf O Hf O O O Hf Hf Hf O Hf O Hf O Hf Hf Hf Hf O O Hf O O Nb O Nb Lu O Nb O O Lu O Nb O O O O O O O O O Nb O O Nb", "tags": "10000011001001100010110110111100101010111001000100110000111000100000101021221112222212211222121221111221111112211112122111212222222222111122111111111111111111111111111111", "positions_angstrom": [[8.419, 9.338, 9.773], [5.124, 1.172, 6.375], [5.323, 3.706, 8.713], [8.865, 1.651, 6.078], [7.66, 2.62, 6.597], [10.136, 1.412, 7.048], [7.797, 0.992, 12.413], [3.681, 0.568, 10.476], [8.237, 4.099, 6.344], [4.528, 6.225, 8.719], [10.205, 10.24, 12.208], [8.641, 9.618, 8.205], [7.549, 8.554, 5.353], [3.536, 1.054, 12.018], [2.969, 2.576, 12.099], [0.167, 6.698, 8.739], [8.772, 8.165, 7.503], [3.753, 8.69, 9.18], [2.88, 10.004, 9.55], [9.89, 0.076, 7.926], [9.707, 4.177, 10.321], [5.035, 1.054, 12.664], [0.75, 8.021, 7.943], [0.26, 9.406, 16.054], [1.194, 9.624, 11.972], [2.434, 0.303, 8.239], [7.253, 8.668, 10.724], [7.957, 8.007, 11.994], [2.264, 3.556, 11.004], [3.343, 4.293, 10.092], [5.025, 7.752, 8.764], [9.002, 6.321, 5.534], [6.217, 1.884, 10.454], [10.246, 2.674, 8.077], [9.379, 1.176, 12.014], [6.013, 2.256, 8.91], [5.978, 8.931, 17.077], [3.163, 4.462, 7.316], [10.245, 2.761, 9.711], [1.374, 4.748, 11.644], [6.222, 9.836, 11.165], [3.552, 1.296, 5.995], [1.809, 5.321, 7.013], [2.484, 10.455, 12.674], [9.44, 5.14, 6.563], [1.423, 5.681, 8.566], [2.34, 0.419, 6.629], [10.407, 5.333, 11.243], [8.935, 7.883, 5.894], [7.305, 10.165, 7.48], [1.56, 9.559, 10.396], [10.08, 2.29, 12.894], [4.047, 4.688, 8.708], [1.264, 8.144, 6.394], [5.156, 1.198, 8.013], [0.493, 4.634, 6.293], [6.275, 7.747, 9.802], [6.35, 0.841, 11.694], [9.422, 1.562, 10.42], [9.471, 5.82, 8.04], [0.996, 1.225, 6.223], [10.416, 8.448, 5.49], [9.748, 5.607, 12.712], [2.024, 6.709, 6.147], [6.22, 2.295, 5.885], [6.49, 9.203, 6.432], [7.465, 2.416, 8.201], [5.609, 8.139, 7.288], [10.387, 6.726, 10.345], [2.268, 9.375, 6.106], [1.312, 2.606, 10.111], [5.518, 10.246, 5.698], [4.378, 5.1, 24.597], [3.202, 4.859, 20.325], [6.863, 10.349, 22.829], [8.338, 3.35, 24.216], [9.303, 6.72, 17.226], [5.167, 8.624, 20.719], [5.609, 3.555, 18.474], [1.613, 3.346, 22.83], [4.38, 8.598, 24.593], [6.86, 3.351, 22.834], [9.585, 3.358, 22.629], [4.381, 1.599, 24.594], [5.074, 4.908, 15.16], [5.748, 5.1, 23.124], [4.338, 10.352, 22.636], [0.56, 4.819, 20.992], [1.828, 3.213, 18.706], [1.613, 6.846, 22.832], [1.938, 1.594, 24.644], [9.633, 1.602, 24.582], [0.518, 2.014, 21.018], [0.499, 5.097, 23.115], [0.184, 5.759, 18.396], [7.192, 8.601, 24.645], [1.937, 5.094, 24.645], [0.027, 2.658, 16.171], [8.713, 5.593, 20.148], [5.738, 5.464, 20.975], [9.392, 3.446, 20.521], [0.502, 8.596, 23.113], [4.334, 6.852, 22.638], [3.588, 1.956, 19.806], [7.424, 3.604, 20.104], [3.878, 9.293, 15.138], [4.3, 10.053, 16.972], [8.448, 1.524, 20.472], [4.068, 6.585, 20.513], [0.503, 1.596, 23.112], [7.193, 1.599, 24.644], [1.904, 4.35, 14.301], [7.685, 9.413, 19.897], [9.319, 10.241, 20.495], [3.752, 3.045, 17.97], [1.938, 8.598, 24.644], [7.647, 7.266, 18.479], [6.862, 6.849, 22.834], [1.615, 10.347, 22.827], [0.761, 4.211, 17.284], [3.512, 9.211, 18.584], [2.099, 7.334, 19.848], [9.631, 5.102, 24.59], [2.235, 3.187, 20.683], [9.633, 8.598, 24.585], [8.339, 6.848, 24.217], [4.333, 3.355, 22.639], [9.585, 6.85, 22.628], [7.191, 5.099, 24.647], [3.083, 3.345, 24.223], [8.339, 10.348, 24.214], [5.75, 1.599, 23.122], [9.588, 10.35, 22.628], [3.085, 10.346, 24.22], [5.226, 6.777, 18.859], [6.668, 1.885, 19.423], [2.155, 10.244, 20.34], [6.814, 5.315, 19.258], [3.085, 6.846, 24.223], [5.751, 8.6, 23.122], [4.188, 0.012, 20.414], [1.429, 9.421, 17.198], [10.332, 0.321, 18.841], [10.4, 6.666, 20.27], [0.161, 8.652, 20.988], [7.938, 3.814, 14.597], [6.993, 5.093, 15.405], [2.199, 7.008, 15.645], [3.168, 5.405, 14.966], [10.141, 3.853, 14.214], [7.625, 5.175, 17.2], [1.523, 9.011, 19.118], [9.713, 0.115, 16.189], [1.244, 8.153, 12.677], [9.243, 7.53, 13.481], [10.2, 8.079, 18.675], [2.582, 8.271, 14.299], [9.807, 8.083, 15.816], [2.832, 4.518, 16.804], [1.116, 9.5, 14.718], [9.832, 3.193, 18.55], [7.724, 6.644, 14.778], [5.683, 1.332, 21.061], [3.537, 6.738, 13.583], [3.945, 1.487, 16.836], [10.136, 5.34, 15.95], [9.588, 1.498, 17.495], [5.516, 0.157, 18.796], [7.784, 1.51, 17.686], [6.289, 8.526, 18.872]]}, "structure_after_r2SCAN": {"cell_angstrom": [10.5, 10.5, 30.0], "elements": "O Si O O Si Si O O O O O Si O Si O Si O O Si O O O O Si Si O Si O Si O Si O O O Si Si O O Si O O O Si O Si O Si Si Si O O O Si Si O O O Si O O O O O O O Si O O O O O O O O O Hf Hf O O O O O O O O Hf O O O O O O O Hf O O O O O O Hf Hf O O O O Hf O Hf Hf O O O Hf Hf O O O O Hf O O O Hf O Hf O O O Hf Hf Hf O Hf O Hf O Hf Hf Hf Hf O O Hf O O Nb O Nb Lu O Nb O O Lu O Nb O O O O O O O O O Nb O O Nb", "tags": "10000011001001100010110110111100101010111001000100110000111000100000101021221112222212211222121221111221111112211112122111212222222222111122111111111111111111111111111111", "positions_angstrom": [[8.407, 9.371, 9.773], [5.124, 1.172, 6.375], [5.323, 3.706, 8.713], [8.865, 1.651, 6.078], [7.66, 2.62, 6.597], [10.136, 1.412, 7.048], [7.714, 1.119, 12.465], [3.632, 0.575, 10.47], [8.237, 4.099, 6.344], [4.528, 6.225, 8.719], [10.172, 10.569, 12.105], [8.641, 9.618, 8.205], [7.549, 8.554, 5.353], [3.484, 1.091, 11.995], [2.889, 2.597, 12.094], [0.167, 6.698, 8.739], [8.772, 8.165, 7.503], [3.753, 8.69, 9.18], [2.856, 9.988, 9.546], [9.89, 0.076, 7.926], [9.692, 4.305, 10.28], [4.969, 1.094, 12.651], [0.75, 8.021, 7.943], [-0.014, 10.088, 15.972], [1.038, 9.755, 11.91], [2.434, 0.303, 8.239], [7.25, 8.704, 10.731], [7.985, 8.066, 11.993], [2.205, 3.599, 10.998], [3.318, 4.28, 10.081], [5.025, 7.752, 8.764], [9.002, 6.321, 5.534], [6.176, 1.901, 10.457], [10.246, 2.674, 8.077], [9.258, 1.43, 12.016], [6.013, 2.256, 8.91], [5.58, 9.735, 17.072], [3.163, 4.462, 7.316], [10.179, 2.862, 9.694], [1.346, 4.82, 11.63], [6.229, 9.87, 11.205], [3.552, 1.296, 5.995], [1.809, 5.321, 7.013], [2.426, 10.46, 12.63], [9.44, 5.14, 6.563], [1.423, 5.681, 8.566], [2.34, 0.419, 6.629], [10.385, 5.433, 11.236], [8.935, 7.883, 5.894], [7.305, 10.165, 7.48], [1.519, 9.547, 10.384], [9.879, 2.585, 12.911], [4.047, 4.688, 8.708], [1.264, 8.144, 6.394], [5.156, 1.198, 8.013], [0.493, 4.634, 6.293], [6.261, 7.781, 9.821], [6.302, 0.882, 11.711], [9.244, 1.77, 10.418], [9.471, 5.82, 8.04], [0.996, 1.225, 6.223], [10.416, 8.448, 5.49], [9.683, 5.761, 12.666], [2.024, 6.709, 6.147], [6.22, 2.295, 5.885], [6.49, 9.203, 6.432], [7.465, 2.416, 8.201], [5.609, 8.139, 7.288], [10.407, 6.81, 10.332], [2.268, 9.375, 6.106], [1.222, 2.639, 10.151], [5.518, 10.246, 5.698], [3.905, 5.9, 24.568], [2.786, 5.678, 20.396], [6.39, 11.149, 22.8], [7.864, 4.15, 24.187], [8.918, 7.413, 17.147], [4.787, 9.405, 20.732], [5.208, 4.268, 18.449], [1.14, 4.146, 22.801], [3.907, 9.398, 24.564], [6.387, 4.15, 22.804], [9.112, 4.158, 22.6], [3.908, 2.399, 24.564], [4.824, 5.468, 15.226], [5.275, 5.9, 23.094], [3.865, 11.151, 22.607], [0.124, 5.597, 20.96], [1.444, 4.054, 18.752], [1.14, 7.646, 22.803], [1.465, 2.394, 24.614], [9.16, 2.402, 24.553], [0.087, 2.793, 21.002], [0.026, 5.897, 23.086], [-0.243, 6.462, 18.346], [6.719, 9.401, 24.615], [1.464, 5.894, 24.616], [-0.206, 3.285, 16.211], [8.292, 6.376, 20.083], [5.313, 6.251, 20.952], [8.992, 4.215, 20.463], [0.029, 9.395, 23.084], [3.861, 7.652, 22.609], [3.154, 2.724, 19.846], [7.015, 4.362, 20.101], [3.602, 9.932, 15.182], [3.836, 10.778, 16.991], [8.065, 2.287, 20.409], [3.657, 7.4, 20.482], [0.03, 2.396, 23.083], [6.72, 2.398, 24.614], [1.656, 4.936, 14.332], [7.298, 10.169, 19.833], [8.906, 11.008, 20.479], [3.342, 3.739, 18.001], [1.465, 9.398, 24.615], [7.237, 8.016, 18.34], [6.389, 7.649, 22.805], [1.142, 11.147, 22.798], [0.409, 4.947, 17.249], [3.152, 9.895, 18.632], [1.661, 8.082, 19.834], [9.158, 5.902, 24.56], [1.838, 3.999, 20.71], [9.16, 9.398, 24.555], [7.866, 7.648, 24.188], [3.86, 4.155, 22.609], [9.112, 7.65, 22.599], [6.718, 5.899, 24.618], [2.61, 4.145, 24.193], [7.866, 11.148, 24.185], [5.277, 2.399, 23.093], [9.116, 11.15, 22.599], [2.612, 11.146, 24.191], [4.831, 7.536, 18.834], [6.284, 2.633, 19.38], [1.76, 10.997, 20.318], [6.406, 6.056, 19.236], [2.612, 7.645, 24.193], [5.278, 9.4, 23.092], [3.79, 0.78, 20.397], [1.15, 10.148, 17.149], [9.995, 0.987, 18.827], [9.99, 7.433, 20.204], [-0.277, 9.421, 20.939], [7.728, 4.293, 14.666], [6.753, 5.587, 15.444], [1.958, 7.604, 15.671], [2.929, 5.99, 14.986], [9.905, 4.174, 14.216], [7.323, 5.773, 17.246], [1.13, 9.773, 19.087], [9.448, 0.802, 16.154], [0.887, 8.399, 12.794], [9.239, 7.69, 13.554], [9.822, 8.793, 18.588], [2.376, 8.857, 14.328], [9.556, 8.747, 15.773], [2.493, 5.223, 16.832], [0.889, 10.114, 14.664], [9.453, 3.886, 18.496], [7.495, 7.146, 14.858], [5.287, 2.119, 21.027], [3.335, 7.334, 13.63], [3.418, 2.191, 16.847], [9.818, 6.014, 15.836], [9.247, 2.165, 17.49], [5.077, 0.957, 18.765], [7.44, 2.207, 17.652], [5.897, 9.272, 18.823]]}, "run_times": ["melt and quench of 2 cells with the learned potential PET-MAD, 64 runs (170 atoms): 2,197 to 5,024 s each on 4 vCPUs (AMD EPYC, Intel Xeon).", "r²SCAN relaxation, 128 runs (170 atoms): 110 to 1,292 s each on 16 vCPUs (AMD EPYC, Intel Xeon).", "HSE06 single point, 4 runs (170 atoms): 473 to 808 s each on 16 vCPUs (AMD EPYC, Intel Xeon)."]}